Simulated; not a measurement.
{"formula": "MnCr2S4", "space_group": "C2/m", "property": "lattice thermal conductivity", "of": {"temperature_K": 300}, "method": {"name": "the phonons' Boltzmann equation with three-phonon, four-phonon and isotope scattering but none by spins, and wave-like tunnelling between branches, on forces from r²SCAN", "program": "The DFT code, phono3py 4.13 and FourPhonon 1.3, with our own scripts for the force constants", "known_error": "In our test of r²SCAN near 300 K on 44 crystals that are bonded in three dimensions, it lay typically 13% above single crystals' measured values and 50% above polycrystals', and one in ten was off by a factor of 2. None of those was a metal or a magnet, or held hydrogen."}, "notes": ["The crystal is taken as perfectly ordered, and any mixing of its elements on one kind of site, as in a solid solution, would usually lower the conductivity, and greatly if their masses differ widely.", "The conductivity is a mean over directions, for the perfect lattice as it is at 0 K, whether or not that survives to this temperature.", "The force constants were fitted to the forces in 100 randomly displaced supercells, with Born charges found by perturbation theory with PBEsol+U, on the crystal as relaxed in that, with a U of 2.8 eV on Cr and 3.9 eV on Mn.", "The forces are those of the antiferromagnetic state that was calculated, at 0 K. Heat that the spins carry is left out, and so is their scattering of phonons. That scattering would lower the lattice's part, above all where the spins are disordered. In our test at 300 K, MnF₂, MnO and MnTe, and NiO and Fe₂O₃ with a U, came out at 0.7 to 1.4 times their measured conductivities, but Cr₂O₃ at 3.4 times.", "The strongest bonds set the cubic forces' share, which says little of a loosely held atom.", "The carriers' medians are weighted by the heat that each mode carries, and that of the free path needn't be the product of the other two. These medians follow whichever modes still carry the heat, so more scattering can raise them.", "The carriers' speed along a direction is only its part that way, and the figures that name no direction are of the mean.", "Branches are counted from the lowest at each wavevector.", "The phonons' mesh has 1,530 wavevectors, and a listed mode's share of the heat is that of all its equivalent wavevectors together. The modes nearest Γ also stand for the longer waves that the mesh misses, so their shares, and those of the lowest frequencies, depend on the mesh.", "Tunnelling between branches is in the conductivity, and is left out of the shares of the heat and of the medians.", "The grains' walls are taken to scatter every phonon. The values by axis within one grain have the bulk crystal's tunnelling.", "An element's sites are numbered in the order in which the structure lists them.", "The heat capacity and the diffusivity too are the vibrations' alone.", "Wavevectors q are in the reciprocal axes of the conventional cell.", "The remaining notes are on the crystal's structure and ground state.", "A real form can lie above another if it is made at high pressure or temperature. DFT can also misrank two forms, as r²SCAN puts rutile above anatase, and hcp Co above bcc.", "r²SCAN can choose the wrong magnetic order, or give one to a crystal that really has none."], "caution": "The crystal's structure or ground state is in some doubt; see the notes after the results.", "structure": {"cell": {"a": 13.149, "b": 3.504, "c": 5.971, "beta": 117.55}, "sites": [["Mn", "2a", 0, 0, 0], ["Cr", "4i", 0.2571, 0, 0.2411], ["S", "4i", 0.1299, 0, 0.7982], ["S", "4i", 0.3597, 0, 0.6995]], "relaxed_in": "r²SCAN", "starting_structure": "a calculated one from the Materials Project"}, "values": {"conductivity_W_per_m_K": 5.8, "conductivity_by_axis_W_per_m_K": {"a": 4.1, "b": 8.7, "c": 5.3}, "principal_conductivities_W_per_m_K": [3.5, 5.4, 8.7], "isotopically_pure_conductivity_W_per_m_K": 5.9, "conductivity_in_100_nm_grains_W_per_m_K": 4.2, "conductivity_by_axis_within_one_100_nm_grain_W_per_m_K": {"a": 2.6, "b": 6.6, "c": 3.6}, "frequency_below_which_heat_is_carried_in_100_nm_grains_cm-1": {"50%": 93, "90%": 204}, "percent_of_heat_by_the_lowest_three_branches_in_100_nm_grains": 63, "lattice_thermal_diffusivity_mm2_per_s": 2.8, "isochoric_heat_capacity_MJ_per_m3_K": 2.12, "heat_carriers": {"median_free_path_nm": 24, "median_speed_km_per_s": 3.1, "median_lifetime_ps": 8.0, "percent_of_heat_capacity_that_carries_half_the_heat": 1.5}, "heat_carriers_along_the_best_direction": {"median_speed_km_per_s": 2.2, "median_lifetime_ps": 5.5, "percent_of_heat_capacity_that_carries_half_the_heat": 2.1}, "heat_carriers_along_the_worst_direction": {"median_speed_km_per_s": 2.2, "median_lifetime_ps": 12, "percent_of_heat_capacity_that_carries_half_the_heat": 0.36}, "frequency_below_which_heat_is_carried_cm-1": {"50%": 76, "90%": 183}, "percent_of_heat_by_frequency_cm-1": {"0 to 50": 28, "50 to 100": 38, "100 to 150": 17, "150 to 200": 9, "200 to 250": 3, "250 to 300": 2, "over 300": 3}, "percent_of_heat_by_branch": {"1": 17, "2": 29, "3": 27, "4": 6, "5": 5, "6": 4, "7 to 21": 13}, "modes_that_carry_the_most_heat": [{"branch": 3, "at": "q = (1/5, 0, 0)", "equivalent_wavevectors": 2, "frequency_cm-1": 31, "speed_km_per_s": 5.3, "lifetime_ps": 71, "percent_of_heat": 2.7}, {"branch": 3, "at": "q = (0, 1/17, 0)", "equivalent_wavevectors": 2, "frequency_cm-1": 36, "speed_km_per_s": 6.3, "lifetime_ps": 50, "percent_of_heat": 2.7}, {"branch": 3, "at": "q = (2/9, 1/17, −1/9)", "equivalent_wavevectors": 4, "frequency_cm-1": 54, "speed_km_per_s": 5.9, "lifetime_ps": 20, "percent_of_heat": 1.7}, {"branch": 3, "at": "q = (1/45, 1/17, −1/9)", "equivalent_wavevectors": 4, "frequency_cm-1": 51, "speed_km_per_s": 5.7, "lifetime_ps": 20, "percent_of_heat": 1.6}, {"branch": 3, "at": "q = (1/45, 0, −1/9)", "equivalent_wavevectors": 2, "frequency_cm-1": 39, "speed_km_per_s": 5.7, "lifetime_ps": 31, "percent_of_heat": 1.6}, {"branch": 2, "at": "q = (1/5, 1/17, 0)", "equivalent_wavevectors": 4, "frequency_cm-1": 28, "speed_km_per_s": 3.5, "lifetime_ps": 53, "percent_of_heat": 1.5}, {"branch": 3, "at": "q = (2/9, 0, −1/9)", "equivalent_wavevectors": 2, "frequency_cm-1": 41, "speed_km_per_s": 5.8, "lifetime_ps": 27, "percent_of_heat": 1.4}, {"branch": 2, "at": "q = (1/45, 1/17, −1/9)", "equivalent_wavevectors": 4, "frequency_cm-1": 33, "speed_km_per_s": 3.7, "lifetime_ps": 38, "percent_of_heat": 1.3}], "heat_capacity_weighted_anharmonic_linewidth_percent_of_frequency": 1.6, "cubic_forces_at_classical_thermal_displacements_percent_of_harmonic": 17, "four_phonon_percent_of_heat_carrying_phonons_scattering": 7, "tunnelling_percent_of_conductivity": 3}, "ground_state": {"method": "r²SCAN", "program": "dft", "energy_above_hull_meV_per_atom": 32, "magnetic_order": "antiferromagnetic"}, "notes_on_the_results": {"notes": ["The direction of the lowest principal value lies 7° from the normal to b and c.", "The conductivity would be 8% higher without four-phonon scattering, and 1% lower in the relaxation-time approximation.", "Our own correction for the longest sound waves, which phono3py's mesh samples poorly, gives 10% of the conductivity.", "Tunnelling isn't calculated again for the mean values without four-phonon scattering, with one isotope of each element and in grains, but is held at 0.17 W/(m K).", "By the fitted force constants, the lowest optical mode at Γ is 99 cm⁻¹, moving the atoms mostly along b, with 78% of its kinetic energy on Mn and 14% on Cr; and the lowest mode of the waves that double the cell, at the zone-boundary point q = (1, 0, 0), is 62 cm⁻¹, moving the atoms mostly along b, with 52% of its kinetic energy on Cr and 48% on S (29% on S1 and 19% on S2).", "A separate calculation of its harmonic spectrum, by frozen waves, found no imaginary mode at its own wavevectors.", "The remaining notes are on the crystal's structure and ground state.", "The crystal lies 32 meV per atom above another structure of this formula, a measured one (COD 9012044) in space group Fd-3m.", "Without a U, the gap in r²SCAN of a compound with moments on an open d shell can be several times too narrow."]}, "run_times": {"this_property": ["Drawing of randomly displaced supercells: 2 s on 4 vCPUs (AMD EPYC).", "r²SCAN single point, 104 runs (spin-polarised): from 12 s (42 atoms, 2×2×2 k-mesh) to 2.5 min (70 atoms, 24 k-points) on 16 vCPUs (AMD EPYC), summing to 66 min.", "PBEsol+U single point (14 atoms, 48 k-points, spin-polarised): 11 s on 4 vCPUs (AMD EPYC).", "PBEsol+U single point, 2 runs (14 atoms, spin-polarised): 10 s (216 k-points) and 13 s (288 k-points) on 16 vCPUs (AMD EPYC).", "PBEsol+U relaxation (14 atoms, 120 k-points, spin-polarised, 6 steps): 16 s on 16 vCPUs (AMD EPYC).", "PBEsol+U single point with band energies, 3 runs (14 atoms, 216 k-points, spin-polarised): from 12 s (bands at 15 k-points) to 33 s (bands at 169 k-points) on 16 vCPUs (AMD EPYC), summing to 59 s.", "PBEsol+U DFPT permittivity and Born charges with their ground state (14 atoms, 120 k-points, 384-point k-mesh for the field's response in a reduced basis, spin-polarised): 8.0 min on 32 vCPUs (AMD EPYC).", "phono3py and FourPhonon, phonon Boltzmann transport with three-phonon scattering and randomly sampled four-phonon processes, after a fit of force constants to given forces (7 atoms, 1,530 three-phonon q-points): 4.7 min on 16 vCPUs (AMD EPYC).", "Together these used 23 vCPU-hours."]}}